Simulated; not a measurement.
{"formula": "Y2S3", "space_group": "C2/m", "property": "refractive index and optical absorption", "method": {"name": "r²SCAN+rVV10 by independent particles, moved to HSE06's gap, without excitons, local fields, phonons or spin–orbit coupling", "program": "dft", "known_error": "In our tests on 54 crystals with direct gaps over 1.2 eV, it missed the refractive index measured below the gap by 3% on average, while Abbe numbers were about a quarter too high, and absorption near the edge was often only half the measured."}, "notes": ["The onsets share the error of HSE06's gap. In our tests on 150 semiconductors to which it gave 1 to 4 eV, HSE06 missed the measured gap by 0.3 eV on average, and was up to about 1 eV too narrow in ionic ones.", "Coordinates of k are in the reciprocal axes of the conventional cell.", "The remaining notes are on the crystal's structure and ground state.", "The gap in r²SCAN+rVV10 is typically 20 to 30% too narrow, by our tests."], "caution": "Some of these results are doubtful; see the notes after them.", "values": {"refractive_index_at_long_wavelengths": 2.35, "electronic_permittivity": 5.51, "refractive_index_at_589_nm": 2.49, "refractive_index_at_589_nm_by_polarisation": {"perpendicular to the ab plane": 2.47, "along b": 2.5, "along a": 2.51}, "birefringence_at_long_wavelengths": 0.04, "birefringence_at_589_nm": 0.042, "abbe_number": null, "onset_of_direct_absorption_at_1_per_μm_eV": 3.31, "onset_above_band_gap_eV": 0.77, "onset_of_direct_absorption_at_10_per_μm_eV": 3.47, "direct_absorption_at_589_nm_per_μm": 0, "efficiency_of_an_ideal_solar_cell_0.5_μm_thick_by_direct_absorption_percent": 2.0}, "measured": ["Measured on Y2S3 (P21/m): refractive index 2.61 (at 589 nm).", "Measured on Y2S3 (P21/m): refractive index 2.61 (at 589 nm, only one index listed)."], "structure": {"cell": {"a": 6.833, "b": 11.81, "c": 6.717, "beta": 109.54}, "sites": [["Y", "2a", 0, 0, 0], ["Y", "2d", 0, 0.5, 0.5], ["Y", "4g", 0, 0.3304, 0], ["S", "4i", 0.2659, 0, 0.7594], ["S", "8j", 0.2489, 0.3387, 0.7602]], "relaxed_in": "r²SCAN+rVV10", "starting_structure": "a calculated one from the Alexandria database"}, "ground_state": {"method": "r²SCAN+rVV10", "program": "dft", "energy_above_hull_meV_per_atom": 35, "magnetic_order": "none"}, "notes_on_the_results": {"notes": ["Every transition is moved up by 0.60 eV, which makes the least direct gap 2.89 eV, as in HSE06. The band gap in HSE06 is 2.54 eV, and without phonons nothing is absorbed between the two.", "The transition across r²SCAN+rVV10's least direct gap, at the zone-boundary point k = (0, 1, 0), is weak: its Kane energy 2|p|²/m is 0.04 eV, as a mean over polarisations. The first transition at that point whose mean Kane energy is 1 eV or more lies 0.58 eV higher.", "Direct absorption that is under 1 per μm, but can still matter in a thick piece, begins at the least direct gap of 2.89 eV.", "Some polarisation reaches 1 per μm at 3.27 eV, and at 3.39 eV all of them do, a spread of 0.12 eV. The first polarisation lies at 44° from a and the last along b, 90° apart.", "Up to 10 eV, the mean ε₂, smoothed by 0.1 eV, has peaks of 6.7 at 4.2 eV and 7.3 at 6.4 eV.", "The mean index rises by 0.1286 from 656 to 486 nm, for an Abbe number of 11.6, which doesn't count, since with phonons the crystal would absorb some of that light across its indirect gap.", "Sunlight (AM1.5G) offers 5.7 mA/cm² above the band gap of 2.54 eV, of which a film 500 nm thick on a mirror, with no reflection at its front, absorbs 1.0 by direct transitions. With only the radiative loss of a perfect absorber with that gap, a film's efficiency would be 2.0%. With so indirect a gap a real film also absorbs with a phonon's help, as silicon does, and could be far more efficient.", "The remaining notes are on the crystal's structure and ground state.", "The crystal lies 35 meV per atom above another structure of this formula, one from the Materials Project in space group Pnma.", "Another structure of this formula, a measured one (COD 4030479) in space group P2_1/m, lies 25 meV per atom below the crystal."]}, "run_times": {"this_property": ["HSE06 single point with band energies (10 atoms, 36 k-points, bands at 3 k-points): 11 s on 16 vCPUs (AMD EPYC).", "r²SCAN+rVV10 single point with independent-particle optics (10 atoms, 80 k-points, 107 bands, k·p interpolation between the k-points): 78 s on 4 vCPUs (Intel Xeon).", "r²SCAN+rVV10 single point with independent-particle optics (10 atoms, 80 k-points, 1 k-point for the optics, 39 empty bands): 39 s on 4 vCPUs (Intel Xeon).", "Together these used 11 vCPU-minutes."]}}